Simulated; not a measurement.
{"material": "amorphous SiO₂/largely crystalline HfO₂ with an oxide layer of 50% Ga and 50% Zr", "family": "dipole layers between amorphous silica and largely crystalline hafnia", "design": {"dopant": "Zr", "codopant": "Ga", "share": 50}, "added_cations_1e14_per_cm2": {"Ga": 3.63, "Zr": 3.63}, "method": "Learned potentials made this structure. NEP89 quenched the two films, and PET-MAD relaxed them, and then, with every mass set to 25 u, melted the middle of the stack at 5000 K, held it at 3200 K for 4.5 ps, cooled it to 1400 K in 9 ps and then to 100 K, and relaxed it. r²SCAN at 500 eV (PAW, Γ point, dipole correction) then relaxed it for up to 12 steps, towards 0.12 eV/Å. Atoms tagged 0 stayed where the potentials put them, and those tagged 2 moved as one body. The undoped stacks' and crystalline oxides' values were calculated beforehand in the DFT code, with the same PAW files. A threshold shift is the vacuum step of a blank, which is the same stack with a layer of HfO₂, less this stack's.", "check_against_measurements": "This method missed its check: for six elements, differences between mean shifts were 0.32 V off, where 0.25 was allowed and predicting no change gives 0.44. That supports a large change's direction, and not its size. The other quantities are unchecked. No measured shift was compared for Ga. No measured shift was compared for Zr.", "limits": "There is no silicon channel, gate metal or fixed charge, and the layer was put at the interface by hand. The potentials have no explicit long-range electrostatics. PET-MAD's energies favour large dipoles more than r²SCAN's do, so it probably exaggerates differences between layers. The slab's free faces can set its gap. The melt's height is fixed by an assumed volume for each oxide, which the added thickness mostly repeats.", "note": "This is one small glass. Its step scatters from glass to glass by 0.6 to 1.2 V, depending on the layer, so only the mean of many is a prediction. A state's shares are as the DFT code divides it among the atoms, and another division would give other shares.", "zero_of_the_shifts": "The blank only adds HfO₂ to HfO₂, which should shift nothing, yet its vacuum step lies 0.26 ± 0.05 V from that of the stack with no layer, for an unknown cause. So the zero of these shifts is unsure by about that much, and those from the blank were mostly more negative than the measured ones.", "threshold_shift_of_all_cells_V": {"mean": 0.006, "standard_error": 0.062, "cells": 125, "mean_from_the_stack_with_no_layer": 0.278}, "r2SCAN": {"vacuum_step_hafnia_less_silica_eV": -0.633, "slab_gap_eV": 4.052, "highest_filled_state_shares": {"O": 0.94, "Si": 0.0, "Hf": 0.06, "Zr": 0.0, "Ga": 0.0}, "lowest_empty_state_shares": {"O": 0.56, "Si": 0.31, "Hf": 0.04, "Zr": 0.03, "Ga": 0.07}, "threshold_shift_V": -0.737, "largest_force_left_eV_per_angstrom": 0.063, "dopants": {"Ga": {"effective_coordination_number": 4.36, "oxygen_bond_angstrom": 1.9, "share_of_its_oxygens_on_Si": 0.53, "share_of_its_oxygens_on_Hf": 0.47}, "Zr": {"effective_coordination_number": 5.03, "oxygen_bond_angstrom": 2.054, "share_of_its_oxygens_on_Si": 0.15, "share_of_its_oxygens_on_Hf": 0.75}}, "Si_O_Si_bridges": 41, "oxygens_on_one_Si": 13, "O_O_bonds": 0}, "structure_from_the_learned_potentials": {"cell_angstrom": [10.5, 10.5, 29.0], "elements": "O O Si O O O O Si Si O O Si O O O Si O O Si Si Si O O Si O O O Si O O Si Si O O O O O Si Si O O O Si Si O O Si O O Si O O O O O O O O O Si O Si Si O O O O Si Si O O Si Hf O O O Hf Hf O O O Hf O Hf O Hf Hf O O Hf Hf O O O O Hf O O O O Hf Hf O Hf Hf O O O O O O O O O Hf Hf Hf Hf O O O O O Hf O O Hf O O O O Hf O O O Hf Hf O O O Hf O O O O O O O Zr O Zr Zr O Ga Ga O O Ga O Zr O Ga O O O O", "tags": "1000101110101100011011011111001100111011010100010001010111100101000010001122121211112122222221222112121221121122111212221221111111121222112212211111111111111111111111", "positions_angstrom": [[9.74, 2.459, 10.811], [0.514, 7.755, 8.081], [7.578, 5.099, 6.119], [5.448, 2.96, 7.473], [9.881, 10.4, 11.156], [6.96, 9.418, 5.902], [1.075, 4.69, 15.725], [9.438, 3.758, 11.723], [2.702, 0.484, 9.564], [1.35, 4.02, 5.535], [1.382, 7.322, 14.73], [0.034, 3.964, 6.519], [1.31, 1.264, 9.812], [6.491, 1.958, 13.481], [3.249, 5.728, 5.765], [6.077, 6.374, 8.373], [7.47, 6.648, 5.545], [9.559, 6.304, 9.501], [10.244, 1.101, 10.162], [3.808, 7.034, 6.529], [4.338, 3.918, 11.347], [8.242, 4.495, 10.915], [5.039, 7.69, 5.7], [9.953, 9.867, 12.712], [4.75, 8.23, 11.196], [7.166, 9.097, 10.317], [8.441, 9.597, 13.224], [8.282, 6.049, 10.46], [6.71, 7.757, 7.806], [0.316, 5.029, 7.711], [6.975, 10.498, 9.747], [5.842, 1.35, 12.115], [4.504, 6.445, 7.903], [2.979, 3.756, 7.606], [4.621, 2.369, 11.834], [6.757, 1.223, 10.76], [0.231, 4.73, 11.702], [4.164, 3.02, 8.43], [1.699, 7.804, 13.225], [0.375, 8.528, 12.635], [4.05, 3.232, 5.282], [1.702, 5.929, 9.796], [5.555, 2.891, 5.867], [4.019, 9.416, 11.988], [9.461, 0.794, 8.713], [3.743, 1.508, 8.839], [9.966, 0.881, 7.184], [4.478, 4.995, 17.307], [0.534, 10.145, 6.871], [2.902, 4.169, 6.015], [2.411, 9.718, 8.61], [6.649, 6.305, 9.902], [6.595, 4.036, 5.355], [5.187, 4.997, 12.177], [0.008, 2.388, 6.907], [9.06, 3.449, 13.251], [8.153, 7.031, 11.718], [2.739, 4.135, 11.474], [3.269, 10.41, 10.944], [0.559, 6.25, 8.722], [9.084, 4.483, 5.954], [4.522, 6.533, 16.672], [1.488, 8.949, 7.525], [4.625, 3.888, 9.73], [8.576, 0.774, 6.374], [6.12, 1.372, 5.692], [6.996, 5.216, 7.655], [7.029, 0.372, 6.628], [1.671, 5.328, 11.331], [2.605, 8.134, 6.639], [6.599, 0.377, 8.252], [6.583, 7.89, 6.182], [1.522, 0.706, 15.112], [5.927, 8.235, 19.285], [6.511, 5.547, 23.71], [1.592, 0.299, 21.904], [4.069, 4.046, 19.487], [2.703, 9.046, 22.185], [7.622, 3.836, 18.158], [9.369, 3.798, 21.705], [5.288, 2.396, 19.105], [2.976, 4.184, 16.101], [0.784, 10.366, 18.926], [9.134, 3.845, 19.613], [4.069, 2.049, 23.674], [2.047, 9.042, 18.083], [0.116, 0.296, 23.291], [4.122, 0.3, 21.71], [9.317, 2.049, 23.665], [2.706, 2.049, 22.194], [7.953, 5.546, 22.182], [9.316, 5.552, 23.661], [6.512, 9.042, 23.71], [2.916, 2.027, 20.071], [1.26, 2.047, 23.718], [5.368, 0.293, 23.294], [4.119, 3.796, 21.71], [3.196, 0.341, 18.045], [2.919, 2.172, 16.065], [6.838, 3.794, 21.903], [4.393, 7.138, 19.694], [5.366, 7.294, 23.288], [0.54, 7.628, 17.961], [5.367, 3.795, 23.295], [7.955, 2.046, 22.187], [8.392, 2.608, 15.884], [2.899, 5.628, 20.122], [1.589, 3.797, 21.904], [5.436, 5.462, 19.624], [6.118, 7.299, 13.51], [9.366, 7.296, 21.698], [6.839, 0.295, 21.9], [3.136, 8.999, 19.957], [3.609, 7.481, 17.655], [6.925, 1.847, 17.837], [0.114, 3.797, 23.293], [7.242, 9.016, 18.053], [2.703, 5.549, 22.188], [1.259, 5.549, 23.712], [9.371, 0.301, 21.703], [10.381, 5.235, 18.967], [4.117, 7.294, 21.704], [6.512, 2.043, 23.714], [4.389, 0.546, 19.598], [8.098, 1.986, 20.056], [0.007, 2.327, 19.227], [9.486, 0.461, 19.56], [6.951, 9.385, 16.093], [2.512, 3.705, 18.095], [8.2, 5.601, 20.17], [6.062, 0.12, 18.618], [0.114, 7.296, 23.285], [8.639, 9.016, 19.809], [1.586, 7.297, 21.893], [4.069, 9.045, 23.66], [7.953, 9.046, 22.18], [7.405, 5.405, 16.906], [2.06, 6.512, 12.325], [6.837, 7.296, 21.893], [1.261, 9.044, 23.71], [9.529, 6.968, 19.473], [9.318, 9.047, 23.655], [4.067, 5.549, 23.665], [0.496, 1.944, 16.485], [6.745, 4.779, 14.959], [9.253, 5.114, 16.29], [3.93, 6.196, 15.196], [0.17, 0.428, 13.7], [7.529, 8.412, 14.532], [5.777, 1.817, 16.275], [4.565, 1.86, 14.73], [1.743, 1.861, 18.228], [6.07, 6.952, 16.594], [5.29, 5.565, 13.943], [7.626, 3.202, 14.347], [3.142, 0.725, 14.021], [5.253, 10.399, 12.589], [10.05, 3.443, 16.008], [4.183, 3.78, 14.479], [0.139, 6.681, 16.118], [8.416, 0.368, 17.898], [6.431, 7.67, 11.567], [1.638, 9.657, 16.242], [9.08, 7.484, 15.244], [8.275, 7.072, 17.908], [2.983, 8.8, 13.072]]}, "structure_after_r2SCAN": {"cell_angstrom": [10.5, 10.5, 29.0], "elements": "O O Si O O O O Si Si O O Si O O O Si O O Si Si Si O O Si O O O Si O O Si Si O O O O O Si Si O O O Si Si O O Si O O Si O O O O O O O O O Si O Si Si O O O O Si Si O O Si Hf O O O Hf Hf O O O Hf O Hf O Hf Hf O O Hf Hf O O O O Hf O O O O Hf Hf O Hf Hf O O O O O O O O O Hf Hf Hf Hf O O O O O Hf O O Hf O O O O Hf O O O Hf Hf O O O Hf O O O O O O O Zr O Zr Zr O Ga Ga O O Ga O Zr O Ga O O O O", "tags": "1000101110101100011011011111001100111011010100010001010111100101000010001122121211112122222221222112121221121122111212221221111111121222112212211111111111111111111111", "positions_angstrom": [[9.755, 2.402, 10.92], [0.514, 7.755, 8.081], [7.578, 5.099, 6.119], [5.448, 2.96, 7.473], [10.024, 10.293, 10.978], [6.96, 9.418, 5.902], [1.096, 4.884, 15.422], [9.537, 3.761, 11.779], [2.685, 0.503, 9.549], [1.35, 4.02, 5.535], [1.477, 7.486, 14.795], [0.034, 3.964, 6.519], [1.318, 1.356, 9.712], [6.603, 2.044, 13.347], [3.249, 5.728, 5.765], [6.077, 6.374, 8.373], [7.47, 6.648, 5.545], [9.566, 6.256, 9.49], [10.285, 1.116, 10.139], [3.808, 7.034, 6.529], [4.425, 3.991, 11.271], [8.309, 4.492, 11.009], [5.039, 7.69, 5.7], [10.066, 9.892, 12.569], [4.771, 8.321, 10.99], [7.282, 9.126, 10.262], [8.544, 9.682, 13.043], [8.313, 6.034, 10.485], [6.71, 7.757, 7.806], [0.316, 5.029, 7.711], [7.105, 10.535, 9.711], [5.945, 1.399, 12.012], [4.504, 6.445, 7.903], [2.979, 3.756, 7.606], [4.733, 2.444, 11.751], [6.905, 1.281, 10.69], [0.334, 4.703, 11.68], [4.164, 3.02, 8.43], [1.816, 7.863, 13.267], [0.509, 8.579, 12.627], [4.05, 3.232, 5.282], [1.716, 5.986, 9.802], [5.555, 2.891, 5.867], [4.078, 9.459, 11.891], [9.461, 0.794, 8.713], [3.743, 1.508, 8.839], [9.966, 0.881, 7.184], [4.645, 5.348, 16.895], [0.534, 10.145, 6.871], [2.902, 4.169, 6.015], [2.411, 9.718, 8.61], [6.689, 6.3, 9.887], [6.595, 4.036, 5.355], [5.319, 5.114, 11.961], [0.008, 2.388, 6.907], [9.221, 3.536, 13.358], [8.196, 7.069, 11.683], [2.832, 4.2, 11.446], [3.199, 10.463, 10.955], [0.559, 6.25, 8.722], [9.084, 4.483, 5.954], [4.657, 6.883, 16.266], [1.488, 8.949, 7.525], [4.662, 3.938, 9.658], [8.576, 0.774, 6.374], [6.12, 1.372, 5.692], [6.996, 5.216, 7.655], [7.029, 0.372, 6.628], [1.745, 5.38, 11.336], [2.605, 8.134, 6.639], [6.599, 0.377, 8.252], [6.583, 7.89, 6.182], [1.609, 0.981, 14.766], [6.222, 8.662, 18.977], [6.849, 5.949, 23.32], [1.93, 0.701, 21.514], [4.37, 4.454, 19.024], [3.041, 9.448, 21.795], [7.798, 4.202, 17.889], [9.707, 4.199, 21.315], [5.552, 2.784, 18.787], [3.035, 4.573, 15.729], [1.082, 10.796, 18.551], [9.418, 4.241, 19.181], [4.407, 2.451, 23.284], [2.281, 9.408, 17.709], [0.454, 0.698, 22.901], [4.46, 0.702, 21.32], [9.655, 2.451, 23.275], [3.044, 2.451, 21.804], [8.291, 5.948, 21.792], [9.654, 5.954, 23.271], [6.85, 9.444, 23.32], [3.167, 2.4, 19.662], [1.598, 2.449, 23.328], [5.705, 0.695, 22.904], [4.457, 4.198, 21.32], [3.461, 0.708, 17.622], [2.94, 2.541, 15.722], [7.176, 4.196, 21.513], [4.686, 7.566, 19.294], [5.704, 7.696, 22.898], [0.733, 8.066, 17.749], [5.705, 4.197, 22.905], [8.293, 2.448, 21.797], [8.426, 2.711, 15.756], [3.242, 6.02, 19.731], [1.927, 4.199, 21.514], [5.758, 5.904, 19.01], [6.125, 7.477, 13.278], [9.704, 7.698, 21.308], [7.177, 0.697, 21.51], [3.416, 9.402, 19.572], [3.835, 7.864, 17.284], [7.188, 2.228, 17.487], [0.452, 4.199, 22.903], [7.521, 9.466, 17.732], [3.041, 5.95, 21.798], [1.596, 5.951, 23.322], [9.708, 0.702, 21.313], [10.493, 5.681, 18.226], [4.455, 7.696, 21.314], [6.85, 2.445, 23.324], [4.624, 0.938, 19.201], [8.406, 2.397, 19.669], [0.293, 2.749, 18.845], [9.8, 0.886, 19.197], [7.162, 9.713, 15.799], [2.741, 4.09, 17.721], [8.552, 5.982, 19.796], [6.286, 0.514, 18.203], [0.452, 7.698, 22.895], [8.935, 9.403, 19.471], [1.924, 7.699, 21.503], [4.407, 9.447, 23.27], [8.291, 9.448, 21.79], [7.484, 5.778, 16.69], [2.103, 6.525, 12.385], [7.175, 7.698, 21.502], [1.599, 9.446, 23.32], [9.763, 7.437, 19.121], [9.656, 9.449, 23.265], [4.405, 5.951, 23.275], [0.571, 2.176, 16.125], [6.796, 4.974, 14.752], [9.218, 5.23, 15.921], [3.982, 6.497, 14.84], [0.27, 0.596, 13.383], [7.59, 8.52, 14.344], [5.862, 2.265, 16.023], [4.628, 2.155, 14.522], [1.994, 2.218, 17.806], [6.202, 7.294, 16.091], [5.385, 5.741, 13.694], [7.59, 3.342, 14.281], [3.303, 0.92, 13.795], [5.362, 10.432, 12.396], [10.08, 3.61, 15.541], [4.248, 4.065, 14.151], [0.123, 6.766, 16.082], [8.691, 0.721, 17.587], [6.468, 7.754, 11.408], [1.817, 9.972, 15.895], [9.131, 7.588, 15.038], [8.466, 7.45, 17.561], [3.125, 8.823, 13.041]]}, "run_times": ["melt and quench of 2 cells with the learned potential PET-MAD, 64 runs (166 atoms): 2,154 to 4,766 s each on 4 vCPUs (AMD EPYC, Intel Xeon).", "r²SCAN relaxation, 128 runs (166 atoms): 99 to 749 s each on 16 vCPUs (AMD EPYC, Intel Xeon).", "HSE06 single point, 4 runs (166 atoms): 464 to 892 s each on 16 vCPUs (AMD EPYC, Intel Xeon)."]}